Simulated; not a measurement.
{"material": "amorphous Si₆₅B₃₅ oxynitride with 38% N", "family": "silicate glasses and oxynitrides", "design": {"base": "Si", "second": "B", "second_percent": 35, "third": null, "third_percent": 0, "fourth": null, "fourth_percent": 0, "nitrogen": 38}, "nominal_atomic_percent": {"B": 13.81, "N": 23.0, "O": 37.53, "Si": 25.66}, "method": "One cell of this glass, which learned potentials quenched from the melt and DFT then relaxed. One cell's values scatter about the glass's. Springs kept the hot anions from pairing. So fast a quench leaves more disorder than a real glass has, and the composition may really crystallise or unmix. VASP then calculated the cells in r²SCAN+rVV10 at one k-point, without spin. A cell counts as relaxed if no force is over 0.15 eV/Å. A learned potential proposes how the ions follow a strain or a field, and directions in which it slides are pinned. That can leave one cell's modulus a fifth too high. The moduli are Voigt's averages, an upper bound. Neighbours are counted within 1.32 times the cation's usual distance to its three nearest anions, and their means are over the cations. The mean bond length averages each kind of bond's median. The formation energy is from the elements' crystals and molecules, whose runs had their own cutoff and k-meshes, with no correction. The electrons' responses are plain r²SCAN's. The spectrum is of independent electrons on a finer mesh, with the empty bands raised by HSE06's shift. Tauc's line is fitted where α is 30,000 to 200,000 per cm, and no gap is given where it ends well below the cells' lowest transitions. The index is at 633 nm, from ε∞ in a finite field, with that spectrum's dispersion.", "check_against_measurements": {"summary": "Against measurements on dense films and bulk glasses of oxides and oxynitrides, this method's mean error, and its root-mean-square error in a change, were: density 1% low and 5% (45 cases); Young's modulus 18% low and 21% (29 cases); index 1% high and 3% (34 cases); dielectric constant κ 3% low and 37% (76 cases); Tauc gap 13% low and 23% (31 cases, and 1 with no value). Over amorphous materials of all sorts, they were 1% high and 2% for 50 bond lengths, and 1% high and 13% for 53 coordination numbers. No formation energy or thermal conductivity was compared.", "properties": {"density": {"bar": "met", "least_change_taken_as_resolved": "12%"}, "Young's modulus": {"bar": "missed, with an error in a change of 21% (23% among films), against a bar of 11% and 64% for predicting no change", "least_change_taken_as_resolved": "26%"}, "refractive index": {"bar": "missed, with an error in a change of 4.1% among films, against a bar of 3.5% and 19% for predicting no change", "least_change_taken_as_resolved": "7%"}, "dielectric constant κ": {"bar": "missed, with an error in a change of 37% (45% among films), against a bar of 15% and 90% for predicting no change", "least_change_taken_as_resolved": "57%"}, "Tauc gap": {"bar": "missed, with an error in a change of 23%, against a bar of 9% and 39% for predicting no change", "least_change_taken_as_resolved": "26%"}, "mean bond length": {"bar": "missed, with an error in a change of 2.7% among films, against a bar of 2% and 22% for predicting no change", "least_change_taken_as_resolved": "4%"}, "mean coordination number": {"bar": "missed, with an error in a change of 13% (15% among films), against a bar of 10% and 69% for predicting no change", "least_change_taken_as_resolved": "17%"}}}, "caution": "Some of these results are doubtful; see the notes after them.", "atoms_in_the_cell": {"B": 14, "N": 24, "O": 39, "Si": 27}, "density_g_per_cm3": 2.403, "youngs_modulus_gpa": 110.071, "mean_coordination": 3.634, "mean_bond_length_angstrom": 1.603, "formation_energy_ev_per_atom": -2.041, "static_dielectric_constant": 4.924, "refractive_index": 1.664, "tauc_gap_ev": 5.319, "bulk_modulus_gpa": 74.706, "shear_modulus_gpa": 43.873, "electronic_dielectric_constant": 2.717, "hse06_gap_between_levels_at_gamma_ev": 4.558, "failures": [], "structure_from_the_learned_potential": {"cubic_cell_side_angstrom": 10.885, "positions_angstrom": {"B": [[2.419, 9.786, 2.277], [7.098, 10.454, 5.852], [3.542, 9.92, 4.432], [4.708, 6.744, 0.018], [0.806, 6.022, 0.858], [9.194, 9.976, 6.161], [7.136, 0.367, 1.633], [2.34, 6.081, 9.719], [5.153, 2.619, 8.021], [2.05, 7.043, 7.462], [9.487, 5.284, 8.662], [1.335, 5.906, 3.22], [6.375, 8.702, 7.396], [0.037, 10.22, 1.76]], "N": [[1.525, 4.551, 3.638], [5.313, 1.701, 9.093], [0.086, 2.695, 5.889], [3.314, 6.799, 10.498], [1.667, 3.283, 1.024], [7.002, 0.562, 0.17], [5.656, 3.269, 4.728], [0.513, 6.948, 3.851], [1.837, 6.253, 1.875], [7.688, 3.134, 10.334], [2.488, 5.89, 8.251], [10.448, 5.001, 5.528], [4.678, 7.117, 1.476], [1.282, 10.607, 2.414], [3.561, 9.896, 5.694], [8.091, 9.588, 5.202], [10.682, 2.478, 9.906], [10.355, 6.397, 1.288], [9.298, 4.04, 7.958], [7.38, 7.911, 8.129], [4.11, 3.415, 7.467], [1.844, 3.355, 8.914], [1.154, 5.542, 10.403], [5.105, 8.128, 7.034]], "O": [[4.523, 7.243, 4.34], [9.705, 6.572, 8.232], [6.49, 3.198, 2.03], [2.527, 8.296, 7.754], [9.696, 0.329, 5.986], [9.551, 9.289, 7.303], [4.049, 10.334, 8.298], [6.596, 8.139, 3.16], [8.221, 1.522, 8.656], [2.466, 8.81, 1.35], [0.765, 0.867, 7.72], [6.578, 10.036, 7.046], [2.404, 0.963, 9.664], [2.221, 4.287, 6.157], [6.957, 7.132, 5.4], [9.142, 2.951, 1.644], [6.151, 10.326, 1.96], [9.399, 7.351, 5.88], [5.098, 5.542, 6.255], [10.129, 0.29, 1.176], [9.403, 5.121, 10.02], [8.931, 7.582, 3.383], [5.798, 6.502, 10.1], [8.331, 3.111, 5.518], [8.032, 0.816, 2.537], [1.207, 0.422, 5.067], [4.336, 10.747, 10.883], [7.904, 5.229, 1.213], [3.975, 3.853, 2.576], [8.257, 7.406, 10.656], [3.519, 9.946, 3.132], [10.527, 1.594, 3.344], [6.28, 2.954, 7.084], [10.5, 8.939, 1.848], [5.98, 5.476, 3.197], [6.153, 8.973, 10.316], [6.834, 0.833, 5.423], [2.299, 2.101, 3.424], [1.139, 6.995, 6.443]], "Si": [[0.247, 1.055, 6.202], [6.982, 1.666, 9.784], [6.919, 7.654, 9.786], [10.334, 7.517, 2.614], [2.36, 3.478, 2.487], [6.905, 2.41, 5.574], [1.147, 0.994, 3.544], [7.758, 3.618, 1.082], [2.988, 7.284, 1.225], [5.81, 10.231, 0.358], [1.148, 1.796, 8.993], [0.95, 4.03, 5.185], [5.083, 3.97, 6.183], [9.106, 2.828, 9.274], [7.748, 8.126, 4.331], [3.738, 9.209, 7.183], [5.488, 3.935, 3.093], [5.364, 7.043, 5.739], [5.463, 7.002, 2.971], [3.949, 0.547, 9.465], [1.085, 3.764, 10.46], [9.64, 3.723, 6.296], [2.598, 4.256, 7.747], [8.975, 6.087, 0.368], [10.801, 6.625, 5.449], [9.487, 1.457, 2.125], [8.964, 7.761, 7.427]]}}, "structure_relaxed_by_dft": {"cubic_cell_side_angstrom": 10.891, "positions_angstrom": {"B": [[2.414, 9.788, 2.299], [7.108, 10.461, 5.839], [3.551, 9.935, 4.478], [4.711, 6.772, 0.014], [0.819, 6.021, 0.86], [9.21, 9.976, 6.169], [7.151, 0.359, 1.631], [2.347, 6.095, 9.719], [5.145, 2.601, 8.03], [2.061, 7.042, 7.453], [9.5, 5.288, 8.667], [1.339, 5.921, 3.222], [6.382, 8.707, 7.399], [0.034, 10.23, 1.758]], "N": [[1.524, 4.561, 3.637], [5.314, 1.689, 9.101], [0.086, 2.696, 5.886], [3.312, 6.831, 10.501], [1.653, 3.296, 1.022], [6.999, 0.565, 0.171], [5.659, 3.268, 4.719], [0.512, 6.957, 3.849], [1.852, 6.247, 1.878], [7.682, 3.139, 10.334], [2.486, 5.888, 8.252], [10.464, 5.005, 5.53], [4.684, 7.139, 1.48], [1.28, 10.618, 2.412], [3.586, 9.982, 5.744], [8.11, 9.586, 5.206], [10.685, 2.486, 9.9], [10.372, 6.4, 1.286], [9.299, 4.048, 7.959], [7.391, 7.917, 8.134], [4.114, 3.41, 7.481], [1.837, 3.356, 8.914], [1.163, 5.55, 10.406], [5.11, 8.128, 7.037]], "O": [[4.513, 7.258, 4.351], [9.724, 6.576, 8.243], [6.489, 3.207, 2.026], [2.529, 8.3, 7.737], [9.694, 0.337, 6.013], [9.572, 9.285, 7.31], [4.069, 10.303, 8.348], [6.602, 8.14, 3.183], [8.227, 1.523, 8.659], [2.475, 8.824, 1.358], [0.777, 0.871, 7.716], [6.586, 10.034, 7.029], [2.406, 0.962, 9.664], [2.239, 4.266, 6.153], [6.962, 7.112, 5.412], [9.141, 2.96, 1.632], [6.17, 10.308, 1.961], [9.404, 7.35, 5.883], [5.077, 5.529, 6.244], [10.135, 0.298, 1.166], [9.409, 5.116, 10.029], [8.934, 7.565, 3.389], [5.807, 6.505, 10.113], [8.335, 3.127, 5.512], [8.039, 0.825, 2.535], [1.198, 0.409, 5.061], [4.332, 10.758, 0.025], [7.911, 5.238, 1.214], [3.97, 3.843, 2.569], [8.264, 7.413, 10.665], [3.499, 9.929, 3.176], [10.525, 1.597, 3.341], [6.28, 2.948, 7.074], [10.497, 8.949, 1.858], [5.962, 5.48, 3.2], [6.158, 8.983, 10.315], [6.843, 0.838, 5.413], [2.283, 2.114, 3.44], [1.149, 6.985, 6.433]], "Si": [[0.246, 1.055, 6.2], [6.986, 1.664, 9.787], [6.926, 7.66, 9.787], [10.335, 7.523, 2.614], [2.35, 3.487, 2.487], [6.912, 2.412, 5.563], [1.138, 0.997, 3.541], [7.755, 3.629, 1.075], [2.991, 7.294, 1.233], [5.812, 10.235, 0.36], [1.146, 1.792, 8.998], [0.958, 4.029, 5.184], [5.074, 3.958, 6.182], [9.107, 2.835, 9.279], [7.762, 8.117, 4.352], [3.754, 9.215, 7.198], [5.482, 3.936, 3.09], [5.363, 7.039, 5.748], [5.46, 7.015, 2.982], [3.95, 0.537, 9.486], [1.08, 3.775, 10.455], [9.649, 3.732, 6.291], [2.603, 4.252, 7.75], [8.988, 6.093, 0.37], [10.81, 6.633, 5.446], [9.491, 1.466, 2.115], [8.977, 7.763, 7.438]]}}, "notes_on_the_results": {"known_limit": "Over the 6 cells of amorphous Si₆₅B₃₅ oxynitride with 38% N, 6 of the 83 B atoms have only two neighbours. The learned potential's fast quench often leaves such atoms, so boron's coordination here, and the properties that depend on it, needn't be a real glass's."}, "run_times": ["melt and quench on the learned potential PET-MAD-S 1.6 (with VASP's single points, to correct its pressure), 6 runs (96 to 104 atoms): 5,466 to 6,315 s each on 4 vCPUs (AMD EPYC).", "r²SCAN+rVV10 relaxation in VASP, 6 runs (96 to 104 atoms): 154 to 543 s each on 16 vCPUs (AMD EPYC, Intel Xeon).", "r²SCAN response to a field in VASP, 4 runs (96 to 104 atoms): 550 to 1,084 s each on 16 vCPUs (AMD EPYC, Intel Xeon).", "r²SCAN+rVV10 force constants in VASP, 4 runs (96 to 104 atoms): 330 to 484 s each on 16 vCPUs (AMD EPYC).", "r²SCAN+rVV10 elastic constants in VASP, 6 runs (96 to 104 atoms): 383 to 1,406 s each on 16 vCPUs (AMD EPYC, Intel Xeon).", "HSE06 levels in VASP, 4 runs (96 to 104 atoms): 71 to 115 s each on 16 vCPUs (AMD EPYC).", "r²SCAN optical spectrum in VASP, 4 runs (96 to 104 atoms): 497 to 947 s each on 16 vCPUs (AMD EPYC).", "r²SCAN response to a field in VASP (again, by damped steps, as the Born charges had missed their sum rule) (96 atoms): 726 s on 16 vCPUs (AMD EPYC)."]}